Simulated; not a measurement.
{"material": "amorphous SiO₂/largely crystalline HfO₂ with an oxide layer of 75% Ca and 25% Li", "family": "dipole layers between amorphous silica and largely crystalline hafnia", "design": {"dopant": "Ca", "codopant": "Li", "share": 25}, "added_cations_1e14_per_cm2": {"Ca": 5.44, "Li": 1.81}, "method": "Learned potentials made this structure. NEP89 quenched the two films, and PET-MAD relaxed them, and then, with every mass set to 25 u, melted the middle of the stack at 5000 K, held it at 3200 K for 4.5 ps, cooled it to 1400 K in 9 ps and then to 100 K, and relaxed it. r²SCAN at 500 eV (PAW, Γ point, dipole correction) then relaxed it for up to 12 steps, towards 0.12 eV/Å. Atoms tagged 0 stayed where the potentials put them, and those tagged 2 moved as one body. The undoped stacks' and crystalline oxides' values were calculated beforehand in the DFT code, with the same PAW files. A threshold shift is the vacuum step of a blank, which is the same stack with a layer of HfO₂, less this stack's.", "check_against_measurements": "This method missed its check: for six elements, differences between mean shifts were 0.32 V off, where 0.25 was allowed and predicting no change gives 0.44. That supports a large change's direction, and not its size. The other quantities are unchecked. No measured shift was compared for Ca. No measured shift was compared for Li.", "limits": "There is no silicon channel, gate metal or fixed charge, and the layer was put at the interface by hand. The potentials have no explicit long-range electrostatics. PET-MAD's energies favour large dipoles more than r²SCAN's do, so it probably exaggerates differences between layers. The slab's free faces can set its gap. The melt's height is fixed by an assumed volume for each oxide, which the added thickness mostly repeats.", "note": "This is one small glass. Its step scatters from glass to glass by 0.6 to 1.2 V, depending on the layer, so only the mean of many is a prediction. A state's shares are as the DFT code divides it among the atoms, and another division would give other shares.", "zero_of_the_shifts": "The blank only adds HfO₂ to HfO₂, which should shift nothing, yet its vacuum step lies 0.26 ± 0.05 V from that of the stack with no layer, for an unknown cause. So the zero of these shifts is unsure by about that much, and those from the blank were mostly more negative than the measured ones.", "threshold_shift_of_all_cells_V": {"mean": -0.834, "standard_error": 0.082, "cells": 124, "mean_from_the_stack_with_no_layer": -0.563}, "r2SCAN": {"vacuum_step_hafnia_less_silica_eV": -1.882, "slab_gap_eV": 3.715, "highest_filled_state_shares": {"O": 0.94, "Si": 0.04, "Hf": 0.0, "Ca": 0.01, "Li": 0.0}, "lowest_empty_state_shares": {"O": 0.39, "Si": 0.0, "Hf": 0.61, "Ca": 0.0, "Li": 0.0}, "threshold_shift_V": 0.459, "largest_force_left_eV_per_angstrom": 0.12, "dopants": {"Ca": {"effective_coordination_number": 4.46, "oxygen_bond_angstrom": 2.349, "share_of_its_oxygens_on_Si": 0.56, "share_of_its_oxygens_on_Hf": 0.6}, "Li": {"effective_coordination_number": 3.22, "oxygen_bond_angstrom": 1.919, "share_of_its_oxygens_on_Si": 0.43, "share_of_its_oxygens_on_Hf": 0.71}}, "Si_O_Si_bridges": 41, "oxygens_on_one_Si": 14, "O_O_bonds": 0}, "structure_from_the_learned_potentials": {"cell_angstrom": [10.5, 10.5, 28.0], "elements": "O O Si O O O O O O Si Si O Si Si Si O O O Si O O O Si O O O Si Si O O Si O O O Si O Si O O Si O O O O O Si O Si O Si Si O O Si Si Si O O O O O Si O O O O Si Si O O O O Hf Hf O Hf O O Hf O Hf O O Hf Hf O Hf O Hf O O O O O O Hf O O O O O Hf O Hf O O Hf Hf O O Hf O O O O O O O O O Hf O O O O Hf O O Hf Hf Hf O O Hf O Hf Hf O O O O O Hf O O Ca Ca Ca Li O O O Li Ca Ca O O Ca O", "tags": "100001000111110101000100000111101001000111011101100111001001000100101010111212121111222121222211111122111121212122212122121122121111222222221122111111111111111", "positions_angstrom": [[5.179, 3.971, 10.056], [2.27, 1.735, 8.313], [4.449, 5.534, 6.115], [8.019, 7.15, 5.123], [8.524, 3.012, 6.347], [0.094, 6.931, 10.433], [5.318, 6.712, 5.374], [0.569, 9.319, 8.563], [6.514, 10.289, 7.613], [3.01, 0.825, 9.484], [3.297, 7.07, 11.386], [5.947, 8.578, 9.726], [4.726, 0.138, 15.036], [7.129, 9.801, 13.184], [6.81, 8.898, 8.43], [4.48, 4.624, 14.237], [5.598, 1.404, 5.75], [8.345, 9.061, 9.069], [6.651, 0.181, 6.015], [6.735, 7.722, 7.32], [9.37, 0.597, 7.766], [3.021, 6.663, 12.95], [8.494, 4.187, 7.46], [1.124, 5.967, 8.238], [9.398, 8.479, 6.814], [2.342, 7.92, 7.092], [1.857, 1.486, 6.725], [9.642, 3.65, 10.133], [6.921, 1.972, 10.538], [2.808, 8.538, 11.196], [8.083, 1.73, 11.658], [7.057, 4.287, 8.16], [4.537, 1.302, 9.827], [2.818, 5.676, 6.021], [5.484, 4.293, 8.505], [0.639, 9.199, 13.5], [4.62, 2.615, 6.248], [8.17, 0.663, 5.578], [8.886, 5.684, 7.044], [6.124, 7.796, 11.139], [8.051, 0.136, 12.073], [7.534, 6.992, 11.293], [1.88, 10.378, 6.493], [4.891, 6.779, 11.204], [0.654, 4.276, 10.371], [1.062, 5.862, 9.862], [4.791, 5.529, 7.71], [3.153, 5.503, 14.049], [6.089, 8.898, 12.327], [1.972, 9.331, 7.726], [1.638, 6.504, 6.772], [9.473, 2.206, 10.902], [8.496, 5.885, 17.159], [8.088, 5.6, 12.057], [9.27, 1.555, 6.443], [6.573, 7.714, 5.701], [0.204, 7.57, 15.625], [0.367, 1.914, 6.166], [4.869, 4.063, 5.515], [1.958, 4.408, 13.822], [4.868, 2.918, 7.849], [9.285, 6.987, 6.161], [3.149, 9.836, 8.718], [8.53, 4.616, 10.805], [9.59, 3.572, 8.488], [6.321, 9.27, 5.228], [5.375, 2.416, 10.636], [9.541, 9.507, 8.07], [2.258, 1.148, 10.886], [3.066, 2.214, 5.928], [2.584, 5.846, 10.515], [0.346, 6.641, 5.77], [10.104, 7.16, 17.516], [8.322, 4.641, 18.723], [10.156, 0.519, 19.155], [3.07, 0.645, 21.34], [6.453, 0.533, 19.168], [8.319, 9.737, 20.861], [4.984, 9.633, 18.673], [6.568, 7.332, 22.875], [6.429, 1.781, 17.239], [1.63, 2.699, 17.475], [8.271, 0.934, 17.383], [5.004, 4.257, 18.766], [10.069, 5.893, 21.351], [3.065, 4.519, 22.825], [8.323, 3.228, 22.448], [2.872, 6.405, 15.377], [4.821, 8.48, 22.445], [4.715, 5.293, 17.116], [1.321, 7.009, 21.059], [4.818, 1.764, 21.055], [4.82, 7.011, 21.057], [3.067, 9.769, 22.808], [6.709, 8.558, 18.687], [8.323, 9.752, 18.63], [4.326, 7.994, 17.713], [1.268, 0.045, 17.138], [3.713, 9.514, 14.558], [5.188, 0.077, 16.708], [10.068, 7.331, 22.874], [3.07, 5.892, 21.351], [3.114, 0.034, 19.189], [10.34, 1.478, 17.216], [8.824, 8.768, 16.867], [10.098, 5.682, 19.252], [6.569, 5.895, 21.348], [9.886, 9.386, 15.02], [10.073, 2.078, 22.868], [9.76, 3.283, 18.23], [8.32, 8.483, 22.446], [6.485, 2.916, 15.645], [8.324, 4.487, 20.868], [1.324, 1.763, 21.049], [1.315, 9.734, 20.861], [4.477, 2.55, 17.859], [6.572, 9.775, 22.817], [1.625, 7.782, 18.065], [4.825, 9.736, 20.862], [10.074, 4.521, 22.826], [1.233, 9.566, 18.821], [3.07, 2.075, 22.875], [6.534, 5.68, 19.217], [10.014, 0.842, 15.382], [4.815, 4.485, 20.869], [4.819, 3.228, 22.45], [1.086, 5.437, 17.102], [6.57, 4.522, 22.819], [1.074, 4.238, 18.655], [3.036, 6.525, 17.358], [6.061, 3.351, 13.727], [3.01, 5.25, 19.086], [8.318, 7.012, 21.057], [10.071, 0.644, 21.342], [6.569, 2.081, 22.871], [1.32, 8.478, 22.446], [6.569, 0.646, 21.343], [3.072, 7.329, 22.877], [10.069, 9.773, 22.816], [8.321, 1.763, 21.055], [9.931, 8.481, 19.07], [6.847, 3.273, 18.53], [1.322, 3.227, 22.447], [1.32, 4.483, 20.866], [8.276, 8.919, 13.905], [2.483, 3.385, 11.636], [2.505, 10.146, 12.611], [6.43, 6.967, 17.198], [2.336, 8.173, 14.609], [6.896, 4.989, 12.95], [4.166, 1.63, 14.766], [7.747, 2.502, 13.006], [2.893, 1.314, 17.821], [0.087, 5.539, 14.653], [9.738, 8.202, 11.893], [6.22, 0.103, 14.258], [9.342, 6.068, 12.945], [3.451, 3.307, 15.915], [4.84, 2.618, 12.155]]}, "structure_after_r2SCAN": {"cell_angstrom": [10.5, 10.5, 28.0], "elements": "O O Si O O O O O O Si Si O Si Si Si O O O Si O O O Si O O O Si Si O O Si O O O Si O Si O O Si O O O O O Si O Si O Si Si O O Si Si Si O O O O O Si O O O O Si Si O O O O Hf Hf O Hf O O Hf O Hf O O Hf Hf O Hf O Hf O O O O O O Hf O O O O O Hf O Hf O O Hf Hf O O Hf O O O O O O O O O Hf O O O O Hf O O Hf Hf Hf O O Hf O Hf Hf O O O O O Hf O O Ca Ca Ca Li O O O Li Ca Ca O O Ca O", "tags": "100001000111110101000100000111101001000111011101100111001001000100101010111212121111222121222211111122111121212122212122121122121111222222221122111111111111111", "positions_angstrom": [[5.189, 3.96, 10.057], [2.27, 1.735, 8.313], [4.449, 5.534, 6.115], [8.019, 7.15, 5.123], [8.524, 3.012, 6.347], [0.12, 6.914, 10.446], [5.318, 6.712, 5.374], [0.569, 9.319, 8.563], [6.514, 10.289, 7.613], [2.988, 0.801, 9.479], [3.308, 6.996, 11.333], [5.924, 8.553, 9.702], [4.559, -0.237, 14.892], [7.106, 9.744, 13.162], [6.81, 8.898, 8.43], [4.418, 4.516, 14.159], [5.598, 1.404, 5.75], [8.341, 9.064, 9.066], [6.651, 0.181, 6.015], [6.735, 7.722, 7.32], [9.37, 0.597, 7.766], [2.933, 6.455, 12.833], [8.494, 4.187, 7.46], [1.124, 5.967, 8.238], [9.398, 8.479, 6.814], [2.342, 7.92, 7.092], [1.857, 1.486, 6.725], [9.636, 3.634, 10.125], [6.928, 1.951, 10.475], [2.827, 8.475, 11.213], [8.074, 1.701, 11.611], [7.057, 4.287, 8.16], [4.498, 1.315, 9.834], [2.818, 5.676, 6.021], [5.484, 4.293, 8.505], [0.67, 9.101, 13.56], [4.62, 2.615, 6.248], [8.17, 0.663, 5.578], [8.886, 5.684, 7.044], [6.121, 7.755, 11.102], [7.983, 0.129, 12.052], [7.552, 6.977, 11.216], [1.88, 10.378, 6.493], [4.908, 6.714, 11.19], [0.642, 4.265, 10.362], [1.071, 5.846, 9.847], [4.791, 5.529, 7.71], [3.047, 5.294, 13.919], [6.085, 8.842, 12.289], [1.972, 9.331, 7.726], [1.638, 6.504, 6.772], [9.474, 2.179, 10.876], [8.167, 5.593, 16.986], [8.114, 5.619, 12.01], [9.27, 1.555, 6.443], [6.573, 7.714, 5.701], [-0.016, 7.332, 15.546], [0.367, 1.914, 6.166], [4.869, 4.063, 5.515], [1.945, 4.112, 13.652], [4.868, 2.918, 7.849], [9.285, 6.987, 6.161], [3.149, 9.836, 8.718], [8.508, 4.582, 10.791], [9.59, 3.572, 8.488], [6.321, 9.27, 5.228], [5.391, 2.401, 10.606], [9.541, 9.507, 8.07], [2.216, 1.07, 10.873], [3.066, 2.214, 5.928], [2.62, 5.811, 10.4], [0.346, 6.641, 5.77], [9.752, 6.88, 17.34], [8.003, 4.359, 18.541], [9.849, 0.223, 18.992], [2.736, 0.32, 21.149], [6.135, 0.24, 18.982], [7.986, 9.411, 20.671], [4.665, 9.327, 18.488], [6.235, 7.006, 22.684], [6.161, 1.49, 17.058], [1.331, 2.311, 17.382], [7.979, 0.628, 17.19], [4.702, 3.987, 18.566], [9.736, 5.567, 21.161], [2.732, 4.193, 22.634], [7.989, 2.902, 22.257], [2.533, 6.138, 15.209], [4.487, 8.154, 22.255], [4.401, 5.031, 16.938], [0.987, 6.683, 20.868], [4.484, 1.438, 20.864], [4.486, 6.685, 20.866], [2.734, 9.443, 22.617], [6.373, 8.259, 18.509], [8.003, 9.442, 18.438], [3.983, 7.717, 17.533], [0.56, -0.56, 16.808], [3.767, 8.984, 14.41], [4.92, -0.204, 16.565], [9.734, 7.005, 22.683], [2.736, 5.566, 21.161], [2.751, -0.259, 18.952], [10.004, 1.236, 17.039], [8.46, 8.445, 16.708], [9.784, 5.372, 19.065], [6.235, 5.57, 21.158], [9.893, 9.282, 15.04], [9.74, 1.753, 22.677], [9.434, 3.013, 18.018], [7.986, 8.157, 22.256], [6.116, 2.676, 15.478], [7.991, 4.162, 20.678], [0.99, 1.437, 20.859], [0.981, 9.409, 20.67], [4.208, 2.28, 17.64], [6.238, 9.449, 22.627], [1.303, 7.422, 18.0], [4.491, 9.41, 20.671], [9.741, 4.195, 22.635], [0.891, 9.238, 18.628], [2.736, 1.75, 22.684], [6.211, 5.386, 19.029], [9.761, 0.838, 15.165], [4.482, 4.159, 20.678], [4.485, 2.902, 22.259], [0.796, 5.086, 16.895], [6.236, 4.196, 22.629], [0.759, 3.926, 18.466], [2.708, 6.227, 17.197], [6.09, 3.401, 13.612], [2.694, 4.929, 18.902], [7.984, 6.686, 20.866], [9.738, 0.318, 21.151], [6.236, 1.756, 22.68], [0.986, 8.153, 22.255], [6.236, 0.32, 21.152], [2.738, 7.003, 22.687], [9.735, 9.447, 22.626], [7.987, 1.437, 20.864], [9.598, 8.178, 18.914], [6.549, 2.984, 18.334], [0.989, 2.902, 22.257], [0.986, 4.158, 20.676], [8.29, 8.888, 13.832], [2.444, 3.273, 11.502], [2.528, 10.1, 12.653], [6.13, 6.719, 16.948], [2.223, 7.937, 14.375], [6.922, 5.071, 12.958], [3.682, 1.072, 14.527], [7.744, 2.515, 12.939], [2.74, 1.203, 17.824], [0.115, 5.347, 14.54], [9.771, 8.186, 11.908], [6.106, -0.041, 14.236], [9.385, 6.053, 12.872], [3.284, 2.92, 15.593], [4.895, 2.586, 12.144]]}, "run_times": ["melt and quench of 2 cells with the learned potential PET-MAD, 64 runs (159 atoms): 1,928 to 5,851 s each on 4 vCPUs (AMD EPYC, Intel Xeon).", "r²SCAN relaxation, 124 runs (159 atoms): 124 to 1,254 s each on 16 vCPUs (AMD EPYC, Intel Xeon).", "HSE06 single point, 4 runs (159 atoms): 362 to 1,818 s each on 16 vCPUs (AMD EPYC, Intel Xeon)."]}